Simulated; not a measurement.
{"formula": "Ge3N4", "space_group": "Fd-3m", "property": "self-trapping of a carrier as a small polaron", "of": {"carrier": "electron"}, "method": {"name": "r²SCAN supercell at one k-point, searched from several distortions in PBEsol, with the carrier's self-interaction avoided by taking its energy from an orbital of the distorted, neutral cell and its forces from a run with a twentieth of it", "program": "VASP 6.6.1, with our DFT code for the permittivities", "known_error": "In 34 cases in oxides and halides, of which only three were free holes, it agreed with measurement on whether a carrier traps itself."}, "notes": ["A starting distortion around a single atom was calculated for Ge, and for no other element.", "The remaining notes are on the crystal's structure and ground state.", "The gap in r²SCAN is typically 20 to 30% too narrow, by our tests."], "caution": "The crystal's structure or ground state is in some doubt; see the notes after the results.", "values": {"trapping_energy_eV": 0.0}, "structure": {"origin_choice": 2, "cell": {"a": 8.215}, "sites": [["Ge", "8a", 0.125, 0.125, 0.125], ["Ge", "16d", 0.5, 0.5, 0.5], ["N", "32e", 0.2581, 0.2581, 0.2581]], "relaxed_in": "r²SCAN", "starting_structure": "a calculated one from the Materials Project"}, "ground_state": {"method": "r²SCAN", "program": "our DFT code", "energy_above_hull_meV_per_atom": 108, "magnetic_order": "none"}, "notes_on_the_results": {"notes": ["The supercell has 84 atoms, and its images lie 10.1 Å apart. In that cell, at one mean-value k-point, away from Γ, VASP relaxed three starting distortions with PBEsol, in which none bound the electron, and then the likeliest of them with r²SCAN. In r²SCAN, at that k-point, the undistorted cell's lowest empty orbital is 70% on Ge and 30% on N, counting only what lies within spheres about the atoms, which would miss much of it if it is s-like.", "No self-trapped electron was found. From the likeliest starting structure it spread too far to count as localised in both functionals, even when the forces that it exerts on the atoms were artificially increased. So the trapping energy is given as 0. A large polaron, wider than the cell, isn't ruled out.", "The remaining notes are on the crystal's structure and ground state.", "The crystal lies 108 meV per atom above another structure of this formula, one from the Materials Project in space group P31c."]}, "run_times": {"this_property": ["Our DFT code, r²SCAN single point (14 atoms, 4×4×4 k-mesh): 5 s on 4 vCPUs (AMD EPYC).", "Our DFT code, r²SCAN DFPT Γ-point phonons, permittivity and Born charges with their ground state (14 atoms, 5×5×5 k-mesh, further k-points of its own for the field's response): 42 s on 4 vCPUs (AMD EPYC 9R45).", "pydefect, finite-size charge corrections: 3 s on 4 vCPUs (AMD EPYC)."]}}